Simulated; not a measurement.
{"formula": "Mn3Rh4Si", "space_group": "I4/mmm", "property": "plasma frequency and Fermi velocity", "method": {"name": "r²SCAN", "program": "The DFT code and BoltzTraP2 26.3.1", "known_error": "In our tests on 28 metals, its plasma frequencies missed the measured ones by 13% in the median and were mostly too high, most of all in the magnets Fe and FeSn, at 1.7 and 2.6 times the measured."}, "notes": ["BoltzTraP2 interpolated the bands from 3053 irreducible k-points. The sums over the Fermi surface are at 300 K, without spin–orbit coupling. The plasma frequency is Drude's, unscreened. All electrons are taken to have one mean free path λ, which isn't calculated. Correlations that make electrons heavier are left out.", "These are the figures of the magnetic order that is given, and can change much with that order.", "The remaining notes are on the crystal's structure and ground state.", "r²SCAN can give a metal moments that are too large, or that the real one lacks, and can choose the wrong order.", "r²SCAN's large moments on Mn made several metals' volumes over 5% too large in our tests."], "values": {"plasma_frequency_eV": 3.57, "rms_fermi_velocity_1e5_m_per_s": 3.52, "resistivity_times_mean_free_path_1e-16_ohm_m2": 16.1, "lowest_plasma_frequency_eV": 3.18, "highest_plasma_frequency_eV": 3.75, "resistivity_times_mean_free_path_along_best_axis_1e-16_ohm_m2": 15.6, "resistivity_times_mean_free_path_along_worst_axis_1e-16_ohm_m2": 17.3, "spin_polarisation_of_current_percent": 40}, "structure": {"cell": {"a": 4.231, "c": 12.078}, "sites": [["Mn", "2a", 0, 0, 0], ["Mn", "4e", 0, 0, 0.2496], ["Rh", "8g", 0, 0.5, 0.1197], ["Si", "2b", 0, 0, 0.5]], "relaxed_in": "r²SCAN", "starting_structure": "a calculated one from the Alexandria database"}, "ground_state": {"method": "r²SCAN", "program": "dft", "energy_above_hull_meV_per_atom": 0, "magnetic_order": "ferromagnetic"}, "notes_on_the_results": {"notes": ["The plasma frequency is 3.75 eV in the ab plane and 3.18 along c, with a root mean square of 3.57.", "The resistivity times λ is 15.6 × 10⁻¹⁶ Ω m² in the ab plane and 17.3 along c, with a harmonic mean of 16.1.", "The mean plasma frequency is 2.99 eV for the majority spin and 1.95 eV for the minority spin, which add in squares. In these sums the two spins have 0.43 and 0.10 states per eV and atom, with root-mean-square velocities of 3.28 and 4.34 × 10⁵ m/s. With one relaxation time, the current's spin polarisation is 40%, in favour of the majority spin."]}, "run_times": {"this_property": ["r²SCAN single point with band energies, 17 runs (8 atoms, 800 k-points, spin-polarised): from 9 s (bands at 87 k-points) to 22 s (bands at 508 k-points) on 16 vCPUs (AMD EPYC), summing to 5.3 min.", "BoltzTraP2, band interpolation and Boltzmann transport, 5 runs (8 atoms, 14 bands): from 11 s (87 irreducible k-points) to 93 s (3,053 irreducible k-points) on 4 vCPUs (AMD EPYC), summing to 2.5 min.", "Together these used 95 vCPU-minutes."]}}